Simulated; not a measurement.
{"formula": "RbLiHgF6", "space_group": "P312", "property": "electric field gradients and quadrupole couplings", "method": {"name": "r²SCAN", "program": "dft", "known_error": "These runs use the DFT code's usual PAW data, as the ground state did."}, "notes": ["The gradients are for atoms at rest. Vzz is the tensor's principal value of largest size. A coupling is the size of eQVzz/h, for the isotope's tabulated quadrupole moment Q (Stone, IAEA, INDC(NDS)-0833, 2021).", "Spin–orbit coupling is left out, which can move the gradients at and beside Hg. In our tests it moved some heavy elements' by next to nothing, and Bi's in Bi₂Se₃ by over half.", "We haven't compared a gradient at Hg with measurement, so the known error doesn't cover it.", "The gradients are those of the magnetic state, whose order, uneven filling of the orbitals or slight distortion can give a site a gradient or an asymmetry that the structure's symmetry forbids. Where it makes a site's atoms differ, the largest is given. An NQR line leaves out the hyperfine field of that order, which would split it.", "The remaining notes are on the crystal's structure and ground state.", "The gap of a halide in r²SCAN is typically 25 to 35% too narrow, by our tests.", "r²SCAN can choose the wrong magnetic order, or give one to a crystal that really has none."], "caution": "The crystal's structure or ground state is in some doubt; see the notes after the results.", "values": {"sites": {"Rb": {"Vzz_1e21_V_per_m2": -5.28, "asymmetry": 0.0, "isotope": "87Rb", "quadrupole_coupling_size_MHz": 17.0, "highest_NQR_line_MHz": 8.52}, "Li": {"Vzz_1e21_V_per_m2": -0.015, "asymmetry": 0.0, "isotope": "7Li", "quadrupole_coupling_size_MHz": 0.014, "highest_NQR_line_MHz": 0.007}, "Hg": {"Vzz_1e21_V_per_m2": 4.14, "asymmetry": 0.0, "Vzz_axis": "along c", "isotope": "201Hg", "quadrupole_coupling_size_MHz": 38.7, "highest_NQR_line_MHz": 19.4}, "F": {"Vzz_1e21_V_per_m2": 20.2, "asymmetry": 0.11}}}, "structure": {"cell": {"a": 5.401, "c": 6.19}, "sites": [["Rb", "1a", 0, 0, 0], ["Li", "1d", "1/3", "2/3", 0.5], ["Hg", "1f", "2/3", "1/3", 0.5], ["F", "6l", 0.0065, 0.3735, 0.6847]], "relaxed_in": "r²SCAN", "starting_structure": "a calculated one from the Alexandria database"}, "ground_state": {"method": "r²SCAN", "program": "dft", "energy_above_hull_meV_per_atom": 35, "magnetic_order": "ferromagnetic", "kind_of_order_is_decided_in_this_method": false}, "notes_on_the_results": {"notes": ["The remaining notes are on the crystal's structure and ground state.", "The magnetic order is undecided, since the lowest states are too close to rank with confidence."]}, "run_times": {"this_property": ["r²SCAN single point with electric field gradients (9 atoms, 294 k-points, spin-polarised): 21 s on 4 vCPUs (Intel Xeon)."]}}